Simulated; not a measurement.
{"formula": "HfCo2", "space_group": "Fd-3m", "property": "relaxed structure and ground state", "method": {"name": "r²SCANh", "program": "dft", "in_general": "The crystal is relaxed with density functional theory in a plane-wave PAW code, using r²SCANh, a hybrid of r²SCAN with a tenth of exact exchange, with spin. DFT starts from a learned potential's guess (PET-MAD or PET-OMat) where that lies near the starting structure, and from the starting structure too where the guess goes far. A few collinear magnetic orders are tried wherever a moment survives, and the relaxation keeps the starting symmetry unless such an order lowers it. All this is at 0 K, for perfectly ordered crystals, without zero-point energy, spin–orbit coupling, a Hubbard U or long-range dispersion forces. Here r²SCAN relaxes each crystal first and searches its magnetic orders. r²SCANh then relaxes it again on a coarser k-mesh, and its energy is corrected to the usual mesh by the change that r²SCAN shows between the two. That leaves an error of about 2 meV per atom in an insulator, and up to 20 in a metal. Where both functionals give a crystal no moments and a gap of over 0.15 eV, and r²SCAN shows that the coarser mesh displaces its structure, that is corrected in the same way.", "caveats": ["In a magnetic alloy or element, r²SCANh has several states of the d orbitals, and one of lower symmetry may lie below this one. In our tests in HSE06 one did in four of eight such metals, by 0.04 to 0.21 eV per atom. Opposed spins can themselves lower the symmetry and reach such a state, so the difference between the two orders may be off by as much.", "The hcp Co that was compared keeps the crystal's symmetry. In our tests in HSE06, a state of its d orbitals with lower symmetry lay up to 0.11 eV per atom below that, though still above fcc Co."]}, "notes": ["In a magnetic alloy or element, r²SCANh has several states of the d orbitals, and one of lower symmetry may lie below this one. In our tests in HSE06 one did in four of eight such metals, by 0.04 to 0.21 eV per atom. Opposed spins can themselves lower the symmetry and reach such a state, so the difference between the two orders may be off by as much.", "r²SCANh began from r²SCAN's result, and ran on a coarser k-mesh. Its energy is corrected to the usual mesh by the change that r²SCAN shows between the two, which in a metal leaves it uncertain by 5 to 20 meV per atom.", "The hcp Co that was compared keeps the crystal's symmetry. In our tests in HSE06, a state of its d orbitals with lower symmetry lay up to 0.11 eV per atom below that, though still above fcc Co."], "structure": {"origin_choice": 2, "cell": {"a": 6.924}, "sites": [["Hf", "8a", 0.125, 0.125, 0.125], ["Co", "16d", 0.5, 0.5, 0.5]], "relaxed_in": "r²SCANh", "starting_structure": "a measured one from the Crystallography Open Database", "before_relaxation": {"space_group": "Fd-3m", "origin_choice": 2, "cell": {"a": 6.898}, "sites": [["Hf", "8a", 0.125, 0.125, 0.125], ["Co", "16d", 0.5, 0.5, 0.5]]}}, "values": {"volume_Å3_per_atom": 13.83, "density_g_per_cm3": 11.86, "formation_energy_eV_per_atom": -0.197, "band_gap_eV": 0.0, "magnetic_order": "ferromagnetic", "net_spin_moment_μB_per_formula_unit": 2.1, "largest_atomic_spin_moment_μB": 1.55}, "measured": ["Measured at an unlisted temperature: a = 6.898 Å (Buschow et al., Journal of the Less-Common Metals 59, 61, 1978; COD 1524140). The relaxed volume is 1.1% larger."], "notes_on_the_results": {"notes": ["Relaxed HfCo₂: space group Fd-3m, 6 atoms in the primitive cell, 13.83 Å³ per atom, 11.86 g/cm³", "Neighbours: Hf has 12 Co at 2.87 Å and 4 Hf at 3.00 Å. Co has 6 Co at 2.45 Å and 6 Hf at 2.87 Å [icosahedron].", "Formation energy: −0.197 eV per atom, from hcp Hf (space group P6_3/mmc) and ferromagnetic fcc Co (space group Fm-3m; r²SCANh puts this form 136 meV per atom lower than hcp Co).", "Magnetism: ferromagnetic, with a net moment of 2.10 μB per formula unit (μ₀M = 0.590 T). The moments within atomic spheres, whose radii are about 0.4 of each atom's shortest bond and so grow with it, are Hf −0.41, Co 1.55 μB. The opposed moments on Hf are too small to count in the order's name, and over 0.5 μB they would make it ferrimagnetic. r²SCAN searched the magnetic orders from six collinear starts, and its best with opposed spins was then relaxed in r²SCANh too. In r²SCANh that lies 41 meV per Co above parallel spins, give or take 30 on these k-meshes. In r²SCAN itself, the best order with opposed spins lies 70 meV per Co above parallel spins.", "r²SCAN had relaxed the crystal to 13.63 Å³ per atom.", "Band gap (r²SCANh): none, so it is a metal."]}, "run_times": {"this_calculation": ["r²SCAN single point, 14 runs: from 4 s (6 atoms, 7×7×7 k-mesh, light settings) to 33 s (12 atoms, 256 k-points, spin-polarised, light settings) on 4 vCPUs (AMD EPYC), summing to 3.4 min.", "r²SCAN single point, 2 runs (12 atoms, spin-polarised): 18 s (500 k-points) and 23 s (578 k-points) on 16 vCPUs (AMD EPYC).", "r²SCAN relaxation (6 atoms, 8×8×8 k-mesh, spin-polarised, 5 steps): 13 s on 4 vCPUs (AMD EPYC).", "r²SCAN relaxation, 3 runs (spin-polarised): from 9 s (6 atoms, 8×8×8 k-mesh, 2 steps) to 32 s (12 atoms, 256 k-points, 8 steps) on 16 vCPUs, summing to 69 s.", "r²SCANh single point, 4 runs (6 atoms, 6×6×6 k-mesh, spin-polarised): 53 to 79 s each on 16 vCPUs (AMD EPYC), summing to 4.3 min.", "r²SCANh single point, 2 runs (12 atoms, 108 k-points, spin-polarised): 5.2 to 9.7 min each on 32 vCPUs.", "r²SCANh relaxation (6 atoms, 6×6×6 k-mesh, spin-polarised, 3 steps): 1.9 min on 16 vCPUs (AMD EPYC).", "r²SCANh relaxation, 2 runs (12 atoms, spin-polarised): 8.8 min (81 k-points, 4 steps) and 28 min (108 k-points, 8 steps) on 32 vCPUs (AMD EPYC).", "Together these used 30 vCPU-hours."]}}